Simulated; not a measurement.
{"formula": "C7H5FN3S4", "space_group": "P-42_1m", "property": "Bader charges", "method": {"name": "r²SCAN+rVV10, with Bader's analysis of the density", "program": "our DFT code", "known_error": "In our tests on over 100 crystals, our DFT code's and VASP's mean charges of an element differed by 0.01 e in the median, and by about 0.3 e at most, in perchlorates, where our DFT code's match a calculation with all the electrons."}, "notes": ["Sites are numbered by element in the order of the structure's list, and are given only where an element's atoms differ by 0.05 e or more.", "A Bader charge is not an oxidation state: in a salt it's usually smaller, and in an alloy it also counts how the atoms share the space.", "Our own script averages the atoms' charges, and gives any maximum of the density on a bond between two like atoms of a non-metal or metalloid to those atoms.", "The remaining notes are on the crystal's structure and ground state.", "r²SCAN+rVV10 can choose the wrong magnetic order, or give one to a crystal that really has none."], "caution": "The crystal's structure or ground state is in some doubt; see the notes after the results.", "values": {"mean_charges_e": {"C": 0.41, "H": 0.04, "N": -1.33, "S": 0.4, "F": -0.68}, "charges_of_unlike_sites_e": {"C1": -0.01, "C2": 0.34, "C3": 0.58, "C4": -0.16, "C5": 1.15, "N1": -1.3, "N2": -1.35, "S1": 0.16, "S2": 0.63}, "mean_basin_volumes_Å3": {"C": 8.2, "H": 6.3, "N": 13.0, "S": 21.8, "F": 16.6}}, "structure": {"cell": {"a": 15.644, "c": 3.964}, "sites": [["C", "4e", 0.1274, 0.6274, 0.023], ["C", "4e", 0.1865, 0.6865, 0.8279], ["C", "4e", 0.346, 0.846, 0.4259], ["C", "8f", 0.126, 0.2652, 0.6607], ["C", "8f", 0.1808, 0.2104, 0.8526], ["H", "4e", 0.0899, 0.5899, 0.8439], ["H", "8f", 0.083, 0.6637, 0.1797], ["H", "8f", 0.1492, 0.7298, 0.6708], ["N", "4e", 0.2408, 0.7408, 0.0411], ["N", "8f", 0.1321, 0.8422, 0.0767], ["S", "8f", 0.0295, 0.2208, 0.543], ["S", "8f", 0.0645, 0.1021, 0.7715], ["F", "4e", 0.3972, 0.8972, 0.6082]], "relaxed_in": "r²SCAN+rVV10", "starting_structure": "a measured one from the Crystallography Open Database"}, "ground_state": {"method": "r²SCAN+rVV10", "program": "our DFT code", "energy_above_hull_meV_per_atom": 313, "magnetic_order": "ferromagnetic", "kind_of_order_is_decided_in_this_method": false}, "notes_on_the_results": {"notes": ["The basins leave out 5% of the cell, where the density is under 0.001 electrons per bohr³.", "The remaining notes are on the crystal's structure and ground state.", "Its volume ends 6% smaller than in the measured structure from which it began. The calculation leaves out thermal and zero-point expansion.", "The magnetic order is undecided, since a rougher run with opposed spins, which are slight within the atomic spheres, ended near or below parallel spins and wasn't followed up.", "In r²SCAN+rVV10, a gap as narrow as this crystal's is often half the real one, or less."]}, "run_times": {"this_property": ["Our DFT code, r²SCAN+rVV10 single point with Bader charges (80 atoms, 40 k-points, spin-polarised): 3.7 min on 16 vCPUs (Intel Xeon)."]}}